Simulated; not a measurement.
{"material": "amorphous SiO₂/largely crystalline HfO₂ with an oxide layer of 75% Al and 25% Sc", "family": "dipole layers between amorphous silica and largely crystalline hafnia", "design": {"dopant": "Sc", "codopant": "Al", "share": 75}, "added_cations_1e14_per_cm2": {"Al": 5.44, "Sc": 1.81}, "method": "Learned potentials made this structure. NEP89 quenched the two films, and PET-MAD relaxed them, and then, with every mass set to 25 u, melted the middle of the stack at 5000 K, held it at 3200 K for 4.5 ps, cooled it to 1400 K in 9 ps and then to 100 K, and relaxed it. r²SCAN at 500 eV (PAW, Γ point, dipole correction) then relaxed it for up to 12 steps, towards 0.12 eV/Å. Atoms tagged 0 stayed where the potentials put them, and those tagged 2 moved as one body. The undoped stacks' and crystalline oxides' values were calculated beforehand in the DFT code, with the same PAW files. A threshold shift is the vacuum step of a blank, which is the same stack with a layer of HfO₂, less this stack's.", "check_against_measurements": "This method missed its check: for six elements, differences between mean shifts were 0.32 V off, where 0.25 was allowed and predicting no change gives 0.44. That supports a large change's direction, and not its size. The other quantities are unchecked. Measured with Al alone, in other stacks: +40 mV for each 10¹⁴/cm² (Suarez-Segovia et al., IEEE Electron Device Letters), and +0.12 V for 0.56 nm of its oxide (Zheng et al., IEEE Transactions on Electron Devices, 2022). Measured with Sc alone, in other stacks: −0.05 V for a whole film of its oxide, with fixed charge taken out (Adachi et al., ECS Transactions 11(4), 157, 2007).", "limits": "There is no silicon channel, gate metal or fixed charge, and the layer was put at the interface by hand. The potentials have no explicit long-range electrostatics. PET-MAD's energies favour large dipoles more than r²SCAN's do, so it probably exaggerates differences between layers. The slab's free faces can set its gap. The melt's height is fixed by an assumed volume for each oxide, which the added thickness mostly repeats.", "note": "This is one small glass. Its step scatters from glass to glass by 0.6 to 1.2 V, depending on the layer, so only the mean of many is a prediction. A state's shares are as the DFT code divides it among the atoms, and another division would give other shares.", "zero_of_the_shifts": "The blank only adds HfO₂ to HfO₂, which should shift nothing, yet its vacuum step lies 0.26 ± 0.05 V from that of the stack with no layer, for an unknown cause. So the zero of these shifts is unsure by about that much, and those from the blank were mostly more negative than the measured ones.", "threshold_shift_of_all_cells_V": {"mean": 0.098, "standard_error": 0.076, "cells": 128, "mean_from_the_stack_with_no_layer": 0.363}, "r2SCAN": {"vacuum_step_hafnia_less_silica_eV": -1.512, "slab_gap_eV": 4.108, "highest_filled_state_shares": {"Si": 0.0, "O": 0.95, "Hf": 0.04, "Al": 0.0, "Sc": 0.0}, "lowest_empty_state_shares": {"Si": 0.0, "O": 0.41, "Hf": 0.51, "Al": 0.01, "Sc": 0.06}, "threshold_shift_V": 0.119, "largest_force_left_eV_per_angstrom": 0.042, "dopants": {"Al": {"effective_coordination_number": 4.22, "oxygen_bond_angstrom": 1.794, "share_of_its_oxygens_on_Si": 0.39, "share_of_its_oxygens_on_Hf": 0.56}, "Sc": {"effective_coordination_number": 4.61, "oxygen_bond_angstrom": 2.093, "share_of_its_oxygens_on_Si": 0.0, "share_of_its_oxygens_on_Hf": 0.91}}, "Si_O_Si_bridges": 43, "oxygens_on_one_Si": 10, "O_O_bonds": 0}, "structure_from_the_learned_potentials": {"cell_angstrom": [10.5, 10.5, 28.0], "elements": "Si O O O O O O O O O Si Si O Si O O O O O Si O O Si Si Si O O Si O O O O O Si Si Si Si O O O Si O Si O O Si O Si O O O O O O O Si Si O O Si O Si Si O O Si O O O O O Si Hf Hf O Hf Hf O O O Hf O Hf O O O O O O O O O O O Hf Hf O O O O O O O O O O O Hf O O O Hf O Hf Hf O Hf O O Hf O Hf Hf O O Hf O O Hf O O Hf Hf O Hf O O O Hf O Hf O O Hf O O O O Al Al Al O Al Sc Sc O O O O O Al Al O O", "tags": "01001000000011111010000110011010001111010101011010101011001001100001111011121212221222222221112211222112122112121211121212221112211121211112122111111111111111111111", "positions_angstrom": [[1.001, 0.464, 6.065], [0.462, 9.399, 10.094], [0.733, 9.462, 5.439], [10.414, 1.648, 5.724], [1.042, 3.27, 11.124], [9.079, 9.995, 8.403], [3.467, 5.588, 7.278], [7.79, 6.24, 5.077], [2.524, 7.428, 5.452], [0.857, 7.606, 7.39], [3.625, 1.691, 6.529], [9.263, 5.832, 5.66], [9.824, 1.458, 14.324], [5.092, 10.051, 11.585], [7.74, 4.462, 13.761], [9.587, 5.41, 12.139], [7.762, 6.71, 11.143], [1.061, 4.887, 7.627], [1.163, 0.609, 11.942], [0.24, 6.236, 8.02], [2.949, 3.075, 7.016], [9.174, 3.035, 7.757], [0.988, 7.881, 5.788], [9.018, 5.759, 10.618], [2.594, 3.863, 11.124], [4.939, 6.402, 5.129], [7.831, 2.153, 5.699], [1.017, 8.52, 14.219], [10.259, 6.303, 9.635], [4.55, 7.909, 7.209], [4.924, 2.028, 9.663], [6.599, 3.22, 7.757], [0.977, 0.293, 7.671], [2.572, 4.368, 7.89], [9.097, 5.322, 13.715], [10.496, 10.487, 8.942], [0.302, 9.7, 11.698], [7.552, 9.022, 10.217], [10.41, 6.859, 5.068], [4.361, 0.146, 12.94], [3.802, 6.824, 6.244], [7.632, 2.285, 9.888], [9.294, 2.764, 6.133], [8.258, 4.673, 9.659], [5.089, 1.95, 5.861], [6.65, 7.793, 10.735], [2.866, 4.244, 9.521], [7.906, 3.385, 8.734], [10.414, 9.43, 14.888], [3.947, 0.714, 7.762], [6.31, 0.564, 11.264], [9.305, 6.053, 7.284], [10.296, 1.347, 9.816], [6.349, 5.993, 7.239], [0.959, 8.488, 12.595], [6.365, 1.325, 9.822], [7.565, 9.588, 8.733], [6.233, 4.165, 5.302], [2.295, 1.437, 9.674], [6.339, 5.727, 5.632], [6.504, 0.295, 8.507], [3.766, 0.923, 9.351], [1.086, 1.71, 10.73], [2.498, 0.951, 5.617], [7.126, 8.416, 7.714], [6.422, 2.822, 6.17], [9.533, 4.225, 5.408], [9.333, 9.934, 12.305], [5.706, 7.205, 9.549], [3.376, 2.577, 11.798], [4.091, 10.11, 10.294], [5.906, 7.376, 7.944], [10.373, 6.122, 16.353], [6.275, 3.908, 14.934], [1.82, 9.976, 17.284], [8.822, 7.058, 22.504], [5.41, 10.413, 18.721], [1.818, 8.312, 20.919], [5.185, 5.438, 18.182], [1.822, 0.338, 21.114], [3.571, 9.724, 21.403], [5.321, 8.312, 20.921], [8.835, 3.22, 18.65], [0.074, 5.908, 22.927], [3.571, 3.101, 22.874], [8.821, 5.586, 21.118], [0.071, 8.348, 22.876], [5.319, 3.062, 20.918], [7.067, 3.1, 22.874], [7.07, 8.35, 22.879], [3.572, 0.661, 22.928], [0.057, 1.872, 19.092], [4.632, 3.564, 13.841], [6.756, 3.658, 16.936], [3.571, 4.473, 21.403], [0.071, 9.723, 21.406], [3.005, 7.308, 17.219], [10.374, 7.445, 17.814], [0.072, 3.1, 22.872], [7.07, 0.661, 22.932], [1.822, 3.063, 20.918], [7.111, 9.538, 19.357], [9.342, 2.151, 16.857], [3.572, 5.91, 22.93], [2.18, 3.056, 14.254], [8.82, 8.312, 20.921], [5.323, 0.337, 21.114], [1.498, 3.304, 18.79], [6.361, 6.004, 15.668], [5.32, 5.587, 21.115], [10.263, 4.518, 14.638], [7.071, 9.723, 21.408], [1.254, 7.12, 15.049], [1.823, 7.058, 22.501], [7.056, 5.672, 17.472], [6.688, 1.975, 14.992], [5.404, 3.278, 18.519], [8.82, 0.336, 21.119], [3.453, 5.767, 15.116], [5.322, 1.808, 22.502], [4.177, 3.483, 16.61], [8.821, 1.808, 22.503], [5.32, 7.058, 22.504], [7.069, 5.911, 22.928], [1.421, 4.783, 17.143], [7.496, 0.944, 16.414], [6.849, 1.656, 18.438], [0.072, 0.661, 22.928], [1.822, 1.81, 22.501], [10.45, 4.367, 19.314], [0.12, 9.611, 19.271], [0.196, 0.475, 17.681], [7.07, 4.474, 21.403], [8.915, 10.099, 17.378], [0.072, 4.474, 21.402], [3.353, 4.108, 19.098], [7.177, 4.298, 19.289], [7.57, 7.614, 17.468], [8.857, 8.602, 18.728], [1.824, 5.588, 21.111], [0.386, 2.748, 15.2], [3.567, 8.351, 22.873], [8.82, 3.062, 20.919], [3.428, 5.317, 17.202], [4.787, 8.434, 15.131], [2.546, 9.036, 14.553], [4.214, 1.538, 18.174], [3.73, 1.061, 15.107], [3.676, 2.043, 13.453], [3.391, 1.875, 16.622], [9.196, 10.331, 13.985], [9.064, 6.612, 14.747], [3.142, 4.579, 13.828], [6.738, 8.302, 15.688], [1.997, 8.588, 18.601], [5.649, 8.517, 11.842], [8.994, 4.933, 17.338], [6.016, 10.035, 16.871], [7.731, 9.921, 14.912], [2.758, 5.069, 12.198], [3.151, 7.529, 15.435], [4.046, 9.926, 14.53], [3.697, 9.528, 19.265], [1.612, 2.113, 16.931]]}, "structure_after_r2SCAN": {"cell_angstrom": [10.5, 10.5, 28.0], "elements": "Si O O O O O O O O O Si Si O Si O O O O O Si O O Si Si Si O O Si O O O O O Si Si Si Si O O O Si O Si O O Si O Si O O O O O O O Si Si O O Si O Si Si O O Si O O O O O Si Hf Hf O Hf Hf O O O Hf O Hf O O O O O O O O O O O Hf Hf O O O O O O O O O O O Hf O O O Hf O Hf Hf O Hf O O Hf O Hf Hf O O Hf O O Hf O O Hf Hf O Hf O O O Hf O Hf O O Hf O O O O Al Al Al O Al Sc Sc O O O O O Al Al O O", "tags": "01001000000011111010000110011010001111010101011010101011001001100001111011121212221222222221112211222112122112121211121212221112211121211112122111111111111111111111", "positions_angstrom": [[1.001, 0.464, 6.065], [0.591, 9.317, 9.941], [0.733, 9.462, 5.439], [10.414, 1.648, 5.724], [1.061, 3.2, 11.124], [9.079, 9.995, 8.403], [3.467, 5.588, 7.278], [7.79, 6.24, 5.077], [2.524, 7.428, 5.452], [0.857, 7.606, 7.39], [3.625, 1.691, 6.529], [9.263, 5.832, 5.66], [9.99, 1.329, 14.126], [5.146, 10.01, 11.502], [7.909, 4.389, 13.57], [9.726, 5.401, 12.006], [7.792, 6.681, 11.158], [1.061, 4.887, 7.627], [1.281, 0.485, 11.862], [0.24, 6.236, 8.02], [2.949, 3.075, 7.016], [9.174, 3.035, 7.757], [0.988, 7.881, 5.788], [9.044, 5.765, 10.562], [2.609, 3.807, 11.068], [4.939, 6.402, 5.129], [7.831, 2.153, 5.699], [1.195, 8.409, 14.003], [10.268, 6.34, 9.608], [4.55, 7.909, 7.209], [4.946, 2.024, 9.658], [6.599, 3.22, 7.757], [0.977, 0.293, 7.671], [2.572, 4.368, 7.89], [9.251, 5.266, 13.562], [10.51, 10.453, 8.915], [0.459, 9.567, 11.543], [7.566, 8.982, 10.199], [10.41, 6.859, 5.068], [4.423, 0.131, 12.83], [3.802, 6.824, 6.244], [7.649, 2.295, 9.894], [9.294, 2.764, 6.133], [8.256, 4.694, 9.622], [5.089, 1.95, 5.861], [6.678, 7.751, 10.72], [2.867, 4.214, 9.491], [7.906, 3.385, 8.734], [10.568, 9.289, 14.666], [3.947, 0.714, 7.762], [6.363, 0.531, 11.221], [9.305, 6.053, 7.284], [10.308, 1.271, 9.847], [6.349, 5.993, 7.239], [1.148, 8.346, 12.384], [6.388, 1.332, 9.806], [7.565, 9.588, 8.733], [6.233, 4.165, 5.302], [2.306, 1.424, 9.616], [6.339, 5.727, 5.632], [6.504, 0.295, 8.507], [3.786, 0.922, 9.339], [1.128, 1.644, 10.71], [2.498, 0.951, 5.617], [7.126, 8.416, 7.714], [6.422, 2.822, 6.17], [9.533, 4.225, 5.408], [9.476, 9.755, 12.114], [5.726, 7.167, 9.545], [3.4, 2.508, 11.687], [4.132, 10.081, 10.232], [5.906, 7.376, 7.944], [10.589, 6.069, 16.148], [6.414, 3.841, 14.695], [1.99, 9.939, 16.984], [9.018, 7.038, 22.194], [5.59, 10.391, 18.423], [2.014, 8.293, 20.609], [5.396, 5.411, 17.926], [2.017, 0.318, 20.804], [3.766, 9.705, 21.093], [5.516, 8.293, 20.611], [9.031, 3.194, 18.362], [0.27, 5.889, 22.617], [3.766, 3.082, 22.564], [9.017, 5.566, 20.808], [0.267, 8.328, 22.566], [5.515, 3.042, 20.608], [7.262, 3.081, 22.564], [7.266, 8.331, 22.569], [3.768, 0.642, 22.618], [0.235, 1.852, 18.817], [4.775, 3.483, 13.613], [6.948, 3.632, 16.664], [3.767, 4.454, 21.093], [0.267, 9.703, 21.096], [3.188, 7.276, 16.969], [10.584, 7.409, 17.583], [0.267, 3.08, 22.562], [7.266, 0.641, 22.622], [2.017, 3.043, 20.608], [7.306, 9.529, 19.046], [9.512, 2.13, 16.586], [3.767, 5.891, 22.62], [2.344, 2.98, 14.123], [9.016, 8.293, 20.611], [5.518, 0.317, 20.804], [1.686, 3.274, 18.512], [6.526, 5.976, 15.399], [5.516, 5.568, 20.804], [10.425, 4.443, 14.432], [7.266, 9.704, 21.098], [1.461, 7.005, 14.806], [2.018, 7.038, 22.191], [7.248, 5.636, 17.184], [6.841, 1.915, 14.724], [5.596, 3.254, 18.262], [9.016, 0.317, 20.808], [3.68, 5.708, 14.904], [5.517, 1.788, 22.191], [4.38, 3.465, 16.358], [9.016, 1.789, 22.193], [5.516, 7.038, 22.194], [7.265, 5.892, 22.618], [1.623, 4.749, 16.89], [7.673, 0.887, 16.126], [7.009, 1.612, 18.128], [0.267, 0.641, 22.618], [2.018, 1.79, 22.191], [10.649, 4.349, 19.017], [0.305, 9.6, 18.972], [0.381, 0.444, 17.404], [7.265, 4.454, 21.093], [9.108, 10.065, 17.073], [0.268, 4.454, 21.092], [3.545, 4.097, 18.828], [7.38, 4.265, 18.999], [7.77, 7.579, 17.184], [9.041, 8.582, 18.429], [2.019, 5.568, 20.801], [0.517, 2.668, 14.976], [3.763, 8.332, 22.563], [9.016, 3.043, 20.609], [3.634, 5.302, 16.977], [4.942, 8.364, 14.904], [2.698, 8.972, 14.352], [4.37, 1.533, 17.954], [3.889, 1.015, 14.962], [3.803, 1.962, 13.304], [3.556, 1.885, 16.41], [9.367, 10.207, 13.771], [9.233, 6.555, 14.581], [3.292, 4.498, 13.676], [6.898, 8.224, 15.412], [2.178, 8.561, 18.318], [5.679, 8.485, 11.815], [9.183, 4.897, 17.081], [6.165, 9.999, 16.574], [7.885, 9.839, 14.658], [2.819, 5.027, 12.101], [3.338, 7.455, 15.181], [4.182, 9.883, 14.415], [3.876, 9.51, 18.964], [1.782, 2.084, 16.695]]}, "run_times": ["melt and quench of 2 cells with the learned potential PET-MAD, 64 runs (164 atoms): 2,439 to 7,395 s each on 4 vCPUs (AMD EPYC, Intel Xeon).", "r²SCAN relaxation, 128 runs (164 atoms): 96 to 941 s each on 16 vCPUs (AMD EPYC, Intel Xeon).", "HSE06 single point, 4 runs (164 atoms): 360 to 808 s each on 16 vCPUs (AMD EPYC, Intel Xeon)."]}